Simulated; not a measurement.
{"formula": "MgTi4Ni5", "space_group": "P4/mmm", "property": "plasma frequency and Fermi velocity", "method": {"name": "r²SCAN", "program": "The DFT code and BoltzTraP2 26.3.1", "known_error": "In our tests on 28 metals, its plasma frequencies missed the measured ones by 13% in the median and were mostly too high, most of all in the magnets Fe and FeSn, at 1.7 and 2.6 times the measured."}, "notes": ["BoltzTraP2 interpolated the bands from 952 irreducible k-points. The sums over the Fermi surface are at 300 K, without spin–orbit coupling. The plasma frequency is Drude's, unscreened. All electrons are taken to have one mean free path λ, which isn't calculated. Correlations that make electrons heavier are left out."], "values": {"plasma_frequency_eV": 4.61, "rms_fermi_velocity_1e5_m_per_s": 3.23, "resistivity_times_mean_free_path_1e-16_ohm_m2": 7.81, "lowest_plasma_frequency_eV": 4.19, "highest_plasma_frequency_eV": 4.81, "resistivity_times_mean_free_path_along_best_axis_1e-16_ohm_m2": 7.12, "resistivity_times_mean_free_path_along_worst_axis_1e-16_ohm_m2": 9.68}, "structure": {"cell": {"a": 2.991, "c": 15.191}, "sites": [["Mg", "1a", 0, 0, 0], ["Ti", "2g", 0, 0, 0.2028], ["Ti", "2g", 0, 0, 0.4017], ["Ni", "1d", 0.5, 0.5, 0.5], ["Ni", "2h", 0.5, 0.5, 0.1183], ["Ni", "2h", 0.5, 0.5, 0.3024]], "relaxed_in": "r²SCAN", "starting_structure": "a calculated one from the Alexandria database"}, "ground_state": {"method": "r²SCAN", "program": "dft", "energy_above_hull_meV_per_atom": 56, "magnetic_order": "none"}, "notes_on_the_results": {"notes": ["The plasma frequency is 4.81 eV in the ab plane and 4.19 along c, with a root mean square of 4.61. On their own k-mesh, these sums have 1.06 states per eV and atom at the Fermi level.", "The resistivity times λ is 7.12 × 10⁻¹⁶ Ω m² in the ab plane and 9.68 along c, with a harmonic mean of 7.81."]}, "run_times": {"this_property": ["r²SCAN single point with band energies (10 atoms, 324 k-points, bands at 70 k-points): 15 s on 4 vCPUs (AMD EPYC).", "r²SCAN single point with band energies, 6 runs (10 atoms, 324 k-points): from 9 s (bands at 156 k-points) to 19 s (bands at 952 k-points) on 16 vCPUs, summing to 86 s.", "BoltzTraP2, band interpolation and Boltzmann transport, 4 runs (10 atoms, 9 bands): from 4 s (70 irreducible k-points) to 10 s (952 irreducible k-points) on 4 vCPUs (AMD EPYC), summing to 23 s.", "Together these used 25 vCPU-minutes."]}}